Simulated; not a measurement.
{"formula": "MgNi4Si6", "space_group": "I-42m", "property": "relaxed structure and formation energy", "method": {"name": "r²SCAN", "program": "dft", "known_error": "On alloys and other crystals with few anions or none in our tests, it missed measured formation enthalpies by 0.05 eV per atom and volumes by 1.5% on average. Its competing phases and elements may have used any of our builds. Put on one zero, their energies agreed within 0.13 meV per atom in nine of ten, but about one magnetic run in fifty ended in another state."}, "notes": ["A learned potential took the relaxation's first steps, and DFT finished it. No distortion of lower symmetry was looked for, except any that an order of spins or orbitals brings, so the crystal may be unstable against one.", "The hull is built from a list of measured and predicted phases of these elements, in the same method. Most of those were relaxed by a learned potential and then loosely by DFT, which in a few left the potential's cell as it was.", "In our tests the cohesive energies of 22 transition metals missed by 0.4 eV per atom on average, and a compound carries its elements' errors in proportion.", "The states at the Fermi level are averaged over about 0.1 eV.", "A label such as Si1 counts that element's sites, in the structure's order.", "The formation energy is relative to hcp Mg, ferromagnetic fcc Ni and diamond Si.", "Our list of phases has no other structure of this formula, so none was compared."], "structure": {"cell": {"a": 5.999, "c": 8.314}, "sites": [["Mg", "2a", 0, 0, 0], ["Ni", "8i", 0.194, 0.194, 0.4243], ["Si", "4c", 0, 0.5, 0], ["Si", "8i", 0.1509, 0.1509, 0.7063]], "relaxed_in": "r²SCAN", "before_relaxation": {"source": "a guess, made by putting other elements into a known structure and scaling its cell", "space_group": "I-42m", "cell": {"a": 6.007, "c": 8.468}, "sites": [["Mg", "2a", 0, 0, 0], ["Ni", "8i", 0.1812, 0.1812, 0.4212], ["Si", "4c", 0, 0.5, 0], ["Si", "8i", 0.1659, 0.1659, 0.7053]]}}, "values": {"formation_energy_eV_per_atom": -0.242, "energy_above_hull_meV_per_atom": 154, "cohesive_energy_eV_per_atom": 4.64, "band_gap_eV": 0.0, "states_at_fermi_level_per_eV_per_atom": 0.32, "unenhanced_sommerfeld_coefficient_mJ_per_K2_per_mol_of_atoms": 0.75, "density_g_per_cm3": 4.75, "volume_Å3_per_atom": 13.6, "magnetic_order": "none", "dimensions_of_bonding": 3, "is_polar": false, "nearest_neighbours_Å": {"Ni–Si": 2.24, "Mg–Ni": 2.67}, "neighbours": {"Mg": "4 Ni at 2.67 Å and 8 Si (4 at 2.76 and 4 at 3.00 Å) [4 more Si at 3.42 Å]", "Ni": "6 Si at 2.24 to 2.37 Å, 2 Ni at 2.65 Å and 1 Mg at 2.67 Å", "Si1": "4 Ni at 2.26 Å, 4 Si at 2.85 Å and 2 Mg at 3.00 Å", "Si2": "4 Ni (1 at 2.24, 2 at 2.35 and 1 at 2.37 Å), 1 Si at 2.56 Å and 1 Mg at 2.76 Å"}, "lowest_mixture_of_other_formulas": [{"formula": "NiSi2", "space_group": "Fm-3m", "share_of_atoms": 0.545, "formation_energy_eV_per_atom": -0.351, "structure_is_from": "the Materials Project"}, {"formula": "MgNiSi", "space_group": "Pnma", "share_of_atoms": 0.273, "formation_energy_eV_per_atom": -0.431, "structure_is_by_analogy": true}, {"formula": "NiSi", "space_group": "Pnma", "share_of_atoms": 0.182, "formation_energy_eV_per_atom": -0.475, "structure_is_from": "the Materials Project"}], "energy_above_that_mixture_meV_per_atom": 154}, "notes_on_the_results": {"notes": ["No lower state came from starting with parallel or opposed spins."]}, "run_times": {"relaxation_and_ground_state": ["The learned potential PET-OMat, first guess at the structure, which DFT may not use (11 atoms): 9 s on 4 vCPUs (AMD EPYC).", "r²SCAN single point, 7 runs (11 atoms): from 7 s (6×6×6 k-mesh, light settings) to 17 s (6×6×6 k-mesh, spin-polarised, light settings) on 4 vCPUs (AMD EPYC), summing to 86 s.", "r²SCAN single point, 4 runs (spin-polarised, light settings): from 8 s (22 atoms, 108 k-points) to 11 s (11 atoms, 6×6×6 k-mesh) on 16 vCPUs (AMD EPYC), summing to 38 s.", "r²SCAN relaxation (11 atoms, 7×7×7 k-mesh, 7 steps): 9 s on 16 vCPUs (AMD EPYC).", "r²SCAN single point with band energies (11 atoms, 7×7×7 k-mesh, bands at 145 k-points): 16 s on 16 vCPUs (Intel Xeon).", "Together these used 23 vCPU-minutes."]}}